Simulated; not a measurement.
{"formula": "CuZnW2O8", "space_group": "P1", "property": "lattice thermal conductivity", "of": {"temperature_K": 300}, "method": {"name": "the phonons' Boltzmann equation with three-phonon, four-phonon and isotope scattering but none by spins, and wave-like tunnelling between branches, on forces from r²SCAN", "program": "The DFT code, phono3py 4.13 and FourPhonon 1.3, with our own scripts for the force constants", "known_error": "In our test of r²SCAN near 300 K on 44 crystals that are bonded in three dimensions, it lay typically 13% above single crystals' measured values and 50% above polycrystals', and one in ten was off by a factor of 2. None of those was a metal or a magnet, or held hydrogen."}, "notes": ["The crystal is taken as perfectly ordered, and any mixing of its elements on one kind of site, as in a solid solution, would usually lower the conductivity, and greatly if their masses differ widely.", "The conductivity is a mean over directions, for the perfect lattice as it is at 0 K, whether or not that survives to this temperature.", "The force constants were fitted to the forces in 142 randomly displaced supercells, with Born charges found by perturbation theory with PBEsol+U, on the crystal as relaxed in that, with a U of 7 eV on Cu and 6.2 eV on W.", "The forces are those of the antiferromagnetic state that was calculated, at 0 K. Heat that the spins carry is left out, and so is their scattering of phonons. That scattering would lower the lattice's part, above all where the spins are disordered. In our test at 300 K, MnF₂, MnO and MnTe, and NiO and Fe₂O₃ with a U, came out at 0.7 to 1.4 times their measured conductivities, but Cr₂O₃ at 3.4 times.", "The strongest bonds set the cubic forces' share, which says little of a loosely held atom.", "The carriers' medians are weighted by the heat that each mode carries, and that of the free path needn't be the product of the other two. These medians follow whichever modes still carry the heat, so more scattering can raise them.", "The carriers' speed along a direction is only its part that way, and the figures that name no direction are of the mean.", "Branches are counted from the lowest at each wavevector.", "The phonons' mesh has 891 wavevectors, and a listed mode's share of the heat is that of all its equivalent wavevectors together. The modes nearest Γ also stand for the longer waves that the mesh misses, so their shares, and those of the lowest frequencies, depend on the mesh.", "Tunnelling between branches is in the conductivity, and is left out of the shares of the heat and of the medians.", "An element's sites are numbered in the order in which the structure lists them.", "The heat capacity and the diffusivity too are the vibrations' alone.", "Wavevectors q are in the reciprocal axes of the conventional cell.", "The values leave out spin–orbit coupling.", "The remaining notes are on the crystal's structure and ground state.", "r²SCAN can choose the wrong magnetic order, or give one to a crystal that really has none."], "caution": "The crystal's structure or ground state is in some doubt; see the notes after the results.", "values": {"conductivity_W_per_m_K": 4.4, "conductivity_by_axis_W_per_m_K": {"a": 3.8, "b": 6.1, "c": 3.0}, "principal_conductivities_W_per_m_K": [2.6, 4.1, 6.4], "isotopically_pure_conductivity_W_per_m_K": 4.4, "conductivity_in_100_nm_grains_W_per_m_K": 3.2, "conductivity_by_axis_within_one_100_nm_grain_W_per_m_K": {"a": 2.8, "b": 4.6, "c": 2.2}, "frequency_below_which_heat_is_carried_in_100_nm_grains_cm-1": {"50%": 68, "90%": 313}, "percent_of_heat_by_the_lowest_three_branches_in_100_nm_grains": 69, "lattice_thermal_diffusivity_mm2_per_s": 1.6, "isochoric_heat_capacity_MJ_per_m3_K": 2.8, "heat_carriers": {"median_free_path_nm": 24, "median_speed_km_per_s": 2.5, "median_lifetime_ps": 8.5, "percent_of_heat_capacity_that_carries_half_the_heat": 0.97}, "heat_carriers_along_the_best_direction": {"median_speed_km_per_s": 2.3, "median_lifetime_ps": 8.4, "percent_of_heat_capacity_that_carries_half_the_heat": 0.68}, "heat_carriers_along_the_worst_direction": {"median_speed_km_per_s": 1.5, "median_lifetime_ps": 9.2, "percent_of_heat_capacity_that_carries_half_the_heat": 0.54}, "frequency_below_which_heat_is_carried_cm-1": {"50%": 58, "90%": 271}, "percent_of_heat_by_frequency_cm-1": {"0 to 50": 40, "50 to 100": 38, "100 to 150": 6, "150 to 200": 3, "200 to 250": 1, "250 to 300": 3, "300 to 350": 2, "350 to 400": 2, "over 400": 4}, "percent_of_heat_by_branch": {"1": 26, "2": 26, "3": 25, "4": 4, "5": 1, "6": 1, "7 to 36": 17}, "modes_that_carry_the_most_heat": [{"branch": 3, "at": "q = (1/11, 0, 0)", "equivalent_wavevectors": 2, "frequency_cm-1": 35, "speed_km_per_s": 5.6, "lifetime_ps": 38, "percent_of_heat": 3.6}, {"branch": 3, "at": "q = (0, 1/9, 0)", "equivalent_wavevectors": 2, "frequency_cm-1": 46, "speed_km_per_s": 6.0, "lifetime_ps": 24, "percent_of_heat": 3.3}, {"branch": 3, "at": "q = (0, 0, 1/9)", "equivalent_wavevectors": 2, "frequency_cm-1": 32, "speed_km_per_s": 5.2, "lifetime_ps": 24, "percent_of_heat": 1.9}, {"branch": 1, "at": "q = (1/11, 0, 1/9)", "equivalent_wavevectors": 2, "frequency_cm-1": 21, "speed_km_per_s": 2.6, "lifetime_ps": 77, "percent_of_heat": 1.5}, {"branch": 3, "at": "q = (0, 1/9, 1/9)", "equivalent_wavevectors": 2, "frequency_cm-1": 52, "speed_km_per_s": 5.4, "lifetime_ps": 16, "percent_of_heat": 1.4}, {"branch": 2, "at": "q = (0, 0, 1/9)", "equivalent_wavevectors": 2, "frequency_cm-1": 18, "speed_km_per_s": 2.9, "lifetime_ps": 55, "percent_of_heat": 1.3}, {"branch": 1, "at": "q = (0, 1/9, 0)", "equivalent_wavevectors": 2, "frequency_cm-1": 21, "speed_km_per_s": 2.9, "lifetime_ps": 42, "percent_of_heat": 1.3}, {"branch": 3, "at": "q = (1/11, 0, 1/9)", "equivalent_wavevectors": 2, "frequency_cm-1": 35, "speed_km_per_s": 4.6, "lifetime_ps": 21, "percent_of_heat": 1.2}], "heat_capacity_weighted_anharmonic_linewidth_percent_of_frequency": 2.3, "cubic_forces_at_classical_thermal_displacements_percent_of_harmonic": 15, "four_phonon_percent_of_heat_carrying_phonons_scattering": 9, "tunnelling_percent_of_conductivity": 8}, "structure": {"cell": {"a": 4.688, "b": 4.884, "c": 5.808, "alpha": 88.83, "beta": 85.09, "gamma": 88.15}, "sites": [["Cu", "1a", 0, 0, 0], ["Zn", "1a", 0.9919, 0.485, 0.6511], ["W", "1a", 0.4917, 0.5083, 0.1599], ["W", "1a", 0.5128, 0.0003, 0.5175], ["O", "1a", 0.2388, 0.149, 0.7252], ["O", "1a", 0.2492, 0.6704, 0.9769], ["O", "1a", 0.289, 0.6886, 0.4508], ["O", "1a", 0.2891, 0.2024, 0.2498], ["O", "1a", 0.7225, 0.3128, 0.4427], ["O", "1a", 0.7217, 0.8235, 0.2225], ["O", "1a", 0.7504, 0.8315, 0.6982], ["O", "1a", 0.7666, 0.3416, 0.9657]], "relaxed_in": "r²SCAN", "starting_structure": "a calculated one from the Materials Project"}, "ground_state": {"method": "r²SCAN", "program": "dft", "energy_above_hull_meV_per_atom": 8, "magnetic_order": "antiferromagnetic"}, "notes_on_the_results": {"notes": ["The direction of the lowest principal value lies 30° from c.", "The conductivity would be 10% higher without four-phonon scattering, and 1% lower in the relaxation-time approximation.", "Our own correction for the longest sound waves, which phono3py's mesh samples poorly, gives 12% of the conductivity.", "The grains' walls are taken to scatter every phonon. The conductivity in grains includes 0.34 W/(m K) of tunnelling, which was calculated again with the walls' scattering added to the modes' widths. The values by axis within one grain include tunnelling.", "Tunnelling isn't calculated again for the mean values without four-phonon scattering and with one isotope of each element, but is held at 0.34 W/(m K).", "By the fitted force constants, the lowest optical mode at Γ is 84 cm⁻¹, moving the atoms mostly along a, with 62% of its kinetic energy on W (33% on W1 and 28% on W2) and 24% on Zn; and the lowest mode of the waves that double the cell, at q = (0, 0, 1/2), is 51 cm⁻¹, with 60% of its kinetic energy on W (39% on W2 and 22% on W1), 21% on Zn and 16% on O. A mode can be low because its atoms are heavy, so these shares needn't show which atom is held most loosely.", "A separate calculation of its harmonic spectrum, by frozen waves, found no imaginary mode at its own wavevectors.", "The remaining notes are on the crystal's structure and ground state.", "Without a U, the gap in r²SCAN of a compound with moments on an open d shell can be several times too narrow."]}, "run_times": {"this_property": ["Drawing of randomly displaced supercells: 4 s on 4 vCPUs (AMD EPYC).", "r²SCAN single point, 146 runs (spin-polarised): from 18 s (72 atoms, 8 k-points) to 2.6 min (120 atoms, 12 k-points) on 16 vCPUs (AMD EPYC), summing to 2.0 h.", "PBEsol+U single point, 4 runs (24 atoms, spin-polarised): from 13 s (24 k-points, light settings) to 5.1 min (150 k-points) on 4 vCPUs, summing to 6.0 min.", "PBEsol+U single point (24 atoms, 24 k-points, spin-polarised, light settings): 5 s on 16 vCPUs (AMD EPYC).", "PBEsol+U search for the lowest filling of the orbitals, 2 runs (24 atoms, 12 k-points, spin-polarised, light settings): 24 to 54 s each on 4 vCPUs (Intel Xeon).", "PBEsol+U relaxation (24 atoms, 36 k-points, spin-polarised, 6 steps): 16 s on 16 vCPUs (AMD EPYC).", "PBEsol+U single point with band energies, 2 runs (24 atoms, 150 k-points, spin-polarised): 4 s (bands at 15 k-points) and 5 s (bands at 156 k-points) on one H100 GPU.", "PBEsol+U single point with band energies (24 atoms, 150 k-points, bands at 67 k-points, spin-polarised): 34 s on 16 vCPUs (AMD EPYC).", "PBEsol+U DFPT permittivity and Born charges with their ground state (24 atoms, 54 k-points, further k-points of its own for the field's response, spin-polarised): 88 s on 16 vCPUs (AMD EPYC).", "phono3py and FourPhonon, phonon Boltzmann transport with three-phonon scattering and randomly sampled four-phonon processes, after a fit of force constants to given forces (12 atoms, 891 three-phonon q-points): 23 min on 16 vCPUs (AMD EPYC).", "Together these used 39 vCPU-hours and 10 s of an H100."]}}